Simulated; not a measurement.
{"formula": "ZrTeO5", "space_group": "C2/c", "property": "Seebeck coefficient against doping and temperature", "of": {"carriers": "electrons"}, "method": {"name": "Boltzmann equation at a constant relaxation time, on HSE06's bands with spin–orbit coupling, as our own script fitted them to its levels and r²SCAN's", "program": "The DFT code and BoltzTraP2 26.3.1", "known_error": "In our only tests with gaps over 1 eV in r²SCAN, on three oxides and TiCoSb, whose gaps reach 2.2 eV, it fell short of all 14 measured coefficients, typically by a third."}, "notes": ["BoltzTraP2 interpolated the bands from 262 k-points that symmetry leaves distinct, and misses further points near the edges by about 1 meV.", "Each mass is that of one parabolic band with as many electrons and the same conductivity or Seebeck coefficient.", "The values without an axis are for grains of all orientations side by side. In so low a symmetry the axes are the conductivity's principal ones, which are found anew at each doping and temperature.", "While one sign of carrier conducts, the coefficient depends on how the relaxation time changes with energy, and not on its length. The second set of values has scattering in proportion to the density of states, which in doped crystals missed measurements by more, nearly always falling short, and sometimes had the wrong sign.", "Doping only moves the Fermi level in the static crystal's bands, which is crude at 10²¹ per cm³. Phonon drag and polarons are left out, and whether the crystal can be so doped or so heated isn't calculated.", "The remaining notes are on the crystal's structure and ground state.", "The gap in r²SCAN is typically 20 to 30% too narrow, by our tests."], "caution": "Some of these results are doubtful; see the notes after them.", "structure": {"cell": {"a": 8.547, "b": 6.223, "c": 7.372, "beta": 115.44}, "sites": [["Zr", "4e", 0, 0.4632, 0.25], ["Te", "4a", 0, 0, 0], ["O", "4e", 0, 0.1014, 0.25], ["O", "8f", 0.012, 0.3028, 0.9667], ["O", "8f", 0.2407, 0.0226, 0.6251]], "relaxed_in": "r²SCAN", "starting_structure": "a guess, made by putting other elements into another crystal's structure, and relaxing or resizing it with learned potentials"}, "values": {"net_doping_per_cm3": [1e+18, 1e+19, 1e+20, 1e+21], "seebeck_coefficient_microvolt_per_K": {"300 K": [-424, -231, -79, null], "600 K": [-514, -318, -140, null], "900 K": [-570, -372, -186, null]}, "seebeck_coefficient_with_scattering_by_density_of_states_microvolt_per_K": {"300 K": [-374, -187, -52, null], "600 K": [-465, -270, -101, null], "900 K": [-517, -320, -138, null]}, "seebeck_coefficient_by_axis_microvolt_per_K": {"best conducting": {"300 K": [-424, -232, -79, null], "600 K": [-515, -319, -140, null], "900 K": [-570, -373, -186, null]}, "second": {"300 K": [-423, -231, -79, null], "600 K": [-514, -318, -140, null], "900 K": [-569, -372, -185, null]}, "third": {"300 K": [-422, -230, -78, null], "600 K": [-513, -317, -141, null], "900 K": [-571, -374, -189, null]}}, "conductivity_over_relaxation_time_1e18_per_ohm_m_s": {"300 K": [0.054, 0.54, 5.2, null], "600 K": [0.053, 0.53, 5.1, null], "900 K": [0.051, 0.51, 5.0, null]}, "conductivity_over_relaxation_time_by_axis_1e18_per_ohm_m_s": {"best conducting": {"300 K": [0.09, 0.9, 8.7, null], "600 K": [0.088, 0.88, 8.5, null], "900 K": [0.085, 0.85, 8.3, null]}, "second": {"300 K": [0.049, 0.48, 4.6, null], "600 K": [0.047, 0.47, 4.5, null], "900 K": [0.045, 0.45, 4.4, null]}, "third": {"300 K": [0.025, 0.25, 2.3, null], "600 K": [0.024, 0.24, 2.3, null], "900 K": [0.023, 0.23, 2.2, null]}}, "fermi_level_above_the_conduction_band_bottom_eV": {"300 K": [-0.06, 0.0, 0.13, null], "600 K": [-0.18, -0.06, 0.11, null], "900 K": [-0.32, -0.14, 0.08, null]}, "conductivity_mass_in_electron_masses": {"300 K": [0.52, 0.52, 0.54, null], "600 K": [0.53, 0.54, 0.55, null], "900 K": [0.55, 0.55, 0.56, null]}, "seebeck_mass_in_electron_masses": {"300 K": [0.58, 0.58, 0.59, null], "600 K": [0.59, 0.59, 0.6, null], "900 K": [0.6, 0.6, 0.61, null]}, "highest_power_factor_over_relaxation_time_1e10_W_per_m_K2_s": {"300 K": 3.6, "600 K": 10, "900 K": 21}, "doping_at_that_power_factor_per_cm3": {"300 K": 4e+19, "600 K": 1e+20, "900 K": 9e+20}, "seebeck_coefficient_at_that_power_factor_microvolt_per_K": {"300 K": -130, "600 K": -130, "900 K": -73}, "with_a_coefficient_of_at_least_100_microvolt_per_K": {"highest_power_factor_over_relaxation_time_1e10_W_per_m_K2_s": {"900 K": 19}, "doping_at_that_power_factor_per_cm3": {"900 K": 4e+20}, "seebeck_coefficient_at_that_power_factor_microvolt_per_K": {"900 K": -101}}, "gap_of_these_bands_eV": 3.68}, "ground_state": {"method": "r²SCAN", "program": "dft", "energy_above_hull_meV_per_atom": 0, "magnetic_order": "none"}, "notes_on_the_results": {"notes": ["The bands are r²SCAN's, corrected by a fit to HSE06's own levels at 42 k-points. Near the edges the fit misses a point that is left out of it by about 1 meV, on average.", "The bands have a gap of 3.68 eV, against a gap of 2.57 eV in r²SCAN with spin–orbit coupling.", "Within 0.3 eV of their bottom, the conduction bands have minima at the zone-boundary point k = (1, 0, 0) (one valley). Here k is in the reciprocal axes of the conventional cell. Valleys with a barrier of under 15 meV between them count as one.", "A null Seebeck coefficient at one doping is where the Fermi level would lie over 0.5 eV beyond the gap, which wasn't calculated.", "The highest power factor is sought among the dopings of 10¹⁷ to 10²¹ per cm³ that give the coefficient the carriers' own sign, and leave the Fermi level within 0.5 eV of the gap. At 900 K it is still rising at one of those limits. At 900 K its coefficient is under 100 μV/K in size, so the carriers' own conduction of heat would leave a poor thermoelectric."]}, "run_times": {"this_property": ["r²SCAN+SOC single point with band energies, 5 runs (14 atoms, 63 k-points): from 12 s (bands at 65 k-points) to 36 s (bands at 83 k-points) on 16 vCPUs, summing to 1.9 min.", "Gaussian-process model of a hybrid's correction to the bands, 3 runs: 1 s each on 4 vCPUs (Intel Xeon), summing to 3 s.", "HSE06+SOC single point with band energies, 2 runs (14 atoms, 30 k-points, light settings): 95 s (bands at 18 k-points) and 2.2 min (bands at 12 k-points) on 16 vCPUs (Intel Xeon).", "BoltzTraP2, band interpolation and Boltzmann transport (14 atoms, 9 bands, 262 irreducible k-points): 7 s on 4 vCPUs (Intel Xeon).", "BoltzTraP2, band interpolation and search for valleys (14 atoms, 9 bands, 262 irreducible k-points): 3 s on 4 vCPUs (Intel Xeon).", "Together these used 91 vCPU-minutes."]}}